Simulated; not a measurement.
{"material": "monolayer WSi₂N₄ on TaN(110)", "family": "contacts to monolayer semiconductors", "design": {"channel": "WSi2N4", "contact": "TaN", "face": "(110)"}, "system": "monolayer WSi₂N₄ on TaN(110)", "channel": "WSi₂N₄", "contact": "TaN", "contact_structure": "rock salt", "contact_face": "(110)", "method": "One unstrained sheet on a slab of the contact, relaxed in r²SCAN+rVV10 by our DFT code, with 0.1 eV of Gaussian smearing, from a structure that the learned potential PET-MAD had chosen and relaxed. The free sheet's HSE06 band edges, with spin–orbit shifts from r²SCAN in VASP, are placed by the electrostatic potential at the sheet's innermost atoms. The values are the cells' weighted mean.", "check_against_measurements": {"summary": "Against published spectra of 18 monolayers on clean conductors (such as those of Bruix et al.), hole barriers were 0.20 eV off (root mean square, and 0.64 at worst), and the change from one channel to another 0.13 eV off, while three monolayer transistors' electron barriers (Xing et al. and Liu et al.) were 0.16 to 0.63 eV under the calculated ones. The change from one contact to another is much less sure: in those spectra it was 0.23 eV off, no better than predicting no change (0.20), and in devices, mostly of thicker flakes that were calculated as one sheet, it was 0.34 eV off against 0.42, a gain that rests on one laboratory's series, with only 5 of 14 large calculated changes measured at half their size or more. One more measured contact gave no result, as its relaxation didn't settle. A later comparison, with one spectrum each of MoSSe, WSSe, PtTe₂, phosphorene, arsenene and PbI₂ (such as that of Sakano et al.), was worse: their hole barriers were 0.38 eV off (0.73 for phosphorene), and a change of channel 0.41 eV, against 0.73 for predicting none. Beyond those, only the dichalcogenides of Mo and W, PtSe₂, InSe and GaSe were compared. The other properties, the metallic compounds and most of the other contacts weren't.", "properties": {"electron barrier": {"bar": "missed, with an error of 0.23 eV in a change of contact in spectra, against 0.20 for predicting no change, though it met the bar in devices and, over all the spectra, for a change of channel", "least_change_taken_as_resolved": "0.45 eV"}, "hole barrier": {"bar": "missed, with an error of 0.23 eV in a change of contact in spectra, against 0.20 for predicting no change, though it met the bar in devices and, over all the spectra, for a change of channel", "least_change_taken_as_resolved": "0.45 eV"}}, "failed": {"a barrier's change between two contacts, against spectra": "an error in a change of 0.23 eV, against a bar of 0.40 and 0.20 for predicting no change, though it beat that against devices"}}, "limits": "This is an ideal, clean and static contact to an undoped sheet, unlike a metal that is evaporated straight onto one. The free sheet's edges are moved rigidly, which leaves out the contact's screening of the gap and the mixing of their states. Barriers read from transistors can be far lower. Only pure Fe, Co and Ni have spin, and no charge density wave is looked for, though a contact's free top layer can relax into one. The sheet can shift one thin slab's work function by up to about 0.3 eV.", "caution": "Some of these results are doubtful; see the notes after them.", "definitions": "The electron barrier is the sheet's conduction edge less the Fermi level, and the hole barrier the Fermi level less its valence edge. The spacing is between the two facing planes of atoms. The work of separation parts the two without letting either relax.", "free_sheet": {"structure": "MoSi₂N₄ type (α₁)", "lattice_A": [2.892, 2.892], "ionisation_energy_eV": 5.548, "electron_affinity_eV": 2.854}, "values": {"electron_barrier_eV": 0.569, "hole_barrier_eV": 2.125, "work_function_of_slab_underside_eV": 4.211, "vacuum_level_change_on_adding_sheet_eV": -0.778, "rigid_work_of_separation_J_per_m2": 1.427, "spacing_between_outer_planes_A": 2.507}, "cells": [{"contact_thickness": "6 planes", "contact_strains": [0.0089, -0.0203], "area_A2": 94.15, "weight": 0.5, "values": {"electron_barrier_eV": 0.219, "hole_barrier_eV": 2.475, "work_function_of_slab_underside_eV": 4.228, "vacuum_level_change_on_adding_sheet_eV": -1.149, "rigid_work_of_separation_J_per_m2": 1.048, "spacing_between_outer_planes_A": 2.489}, "largest_force_eV_per_A": 0.034, "structure_from_learned_potential": {"cell_A": [[-1.446, 7.513, 0.0], [-11.567, -5.009, 0.0], [0.0, 0.0, 31.26]], "symbols": ["W", "N", "Si", "N", "N", "Si", "N", "W", "N", "Si", "N", "N", "Si", "N", "W", "N", "Si", "N", "N", "Si", "N", "W", "N", "Si", "N", "N", "Si", "N", "W", "N", "Si", "N", "N", "Si", "N", "W", "N", "Si", "N", "N", "Si", "N", "W", "N", "Si", "N", "N", "Si", "N", "W", "N", "Si", "N", "N", "Si", "N", "W", "N", "Si", "N", "N", "Si", "N", "W", "N", "Si", "N", "N", "Si", "N", "W", "N", "Si", "N", "N", "Si", "N", "W", "N", "Si", "N", "N", "Si", "N", "W", "N", "Si", "N", "N", "Si", "N", "Ta", "Ta", "Ta", "Ta", "Ta", "Ta", "Ta", "N", "N", "N", "N", "N", "N", "N", "Ta", "Ta", "Ta", "Ta", "Ta", "Ta", "Ta", "N", "N", "N", "N", "N", "N", "N", "Ta", "Ta", "Ta", "Ta", "Ta", "Ta", "Ta", "N", "N", "N", "N", "N", "N", "N", "Ta", "Ta", "Ta", "Ta", "Ta", "Ta", "Ta", "N", "N", "N", "N", "N", "N", "N", "Ta", "Ta", "Ta", "Ta", "Ta", "Ta", "Ta", "N", "N", "N", "N", "N", "N", "N", "Ta", "Ta", "Ta", "Ta", "Ta", "Ta", "Ta", "N", "N", "N", "N", "N", "N", "N"], "positions_A": [[-18.723, -1.046, 20.769], [-18.73, 0.629, 22.028], [-18.732, 0.629, 23.755], [-17.284, -0.208, 24.255], [-18.73, 0.631, 19.515], [-18.719, 0.587, 17.836], [-17.296, -0.236, 17.299], [-20.182, 1.463, 20.752], [-20.177, 3.129, 22.02], [-20.178, 3.133, 23.75], [-18.73, 2.301, 24.256], [-20.171, 3.112, 19.444], [-20.174, 3.128, 17.729], [-18.692, 2.23, 17.197], [-15.84, -1.048, 20.747], [-15.839, 0.626, 22.016], [-15.84, 0.627, 23.744], [-14.392, -0.207, 24.241], [-15.821, 0.603, 19.47], [-15.847, 0.61, 17.76], [-14.388, -0.224, 17.126], [-17.278, 1.461, 20.757], [-17.28, 3.133, 22.016], [-17.284, 3.132, 23.745], [-15.839, 2.297, 24.25], [-17.302, 3.136, 19.475], [-17.261, 3.082, 17.782], [-15.825, 2.271, 17.318], [-18.732, 3.959, 20.75], [-18.729, 5.629, 22.02], [-18.731, 5.635, 23.749], [-17.282, 4.803, 24.248], [-18.716, 5.604, 19.461], [-18.733, 5.609, 17.747], [-17.265, 4.736, 17.143], [-14.396, 1.466, 20.747], [-14.4, 3.14, 22.012], [-14.397, 3.134, 23.739], [-12.95, 2.299, 24.24], [-14.371, 3.124, 19.475], [-14.407, 3.147, 17.772], [-12.953, 2.336, 17.119], [-15.839, 3.971, 20.736], [-15.834, 5.638, 22.004], [-15.838, 5.637, 23.736], [-14.395, 4.803, 24.248], [-15.87, 5.652, 19.444], [-15.829, 5.612, 17.737], [-14.381, 4.808, 17.318], [-11.511, 1.48, 20.734], [-11.505, 3.14, 22.008], [-11.505, 3.135, 23.74], [-10.061, 2.303, 24.257], [-11.529, 3.172, 19.434], [-11.497, 3.176, 17.722], [-10.046, 2.331, 17.313], [-12.95, 3.978, 20.75], [-12.959, 5.65, 22.013], [-12.953, 5.641, 23.741], [-11.506, 4.805, 24.245], [-12.925, 5.642, 19.485], [-12.972, 5.68, 17.79], [-11.527, 4.875, 17.123], [-14.4, 6.484, 20.727], [-14.393, 8.146, 22.002], [-14.395, 8.142, 23.734], [-12.952, 7.31, 24.251], [-14.428, 8.174, 19.436], [-14.391, 8.16, 17.725], [-12.944, 7.343, 17.324], [-8.604, 1.464, 20.766], [-8.615, 3.139, 22.029], [-8.614, 3.136, 23.756], [-7.165, 2.299, 24.256], [-8.599, 3.138, 19.521], [-8.62, 3.139, 17.84], [-7.198, 2.304, 17.254], [-10.064, 3.98, 20.744], [-10.06, 5.64, 22.016], [-10.059, 5.639, 23.747], [-8.613, 4.807, 24.26], [-10.071, 5.658, 19.438], [-10.052, 5.669, 17.725], [-8.588, 4.795, 17.285], [-11.502, 6.482, 20.758], [-11.512, 8.154, 22.022], [-11.507, 8.146, 23.75], [-10.06, 7.31, 24.252], [-11.484, 8.152, 19.508], [-11.532, 8.184, 17.825], [-10.105, 7.367, 17.169], [-10.264, -2.273, 14.75], [-5.231, -0.922, 14.755], [-9.04, 0.582, 14.732], [0.031, -0.064, 14.775], [-4.018, 1.909, 14.771], [-7.839, 3.585, 14.616], [-2.719, 4.68, 14.782], [-7.131, -0.163, 14.858], [-1.987, 0.921, 14.849], [-5.927, 2.758, 14.835], [-8.329, -3.103, 14.815], [-0.705, 3.712, 14.857], [-4.694, 5.626, 14.848], [-11.011, 1.52, 14.852], [-10.468, 2.979, 13.492], [-5.23, 4.172, 13.481], [-7.748, -1.618, 13.467], [-11.705, 0.138, 13.51], [-2.55, -0.51, 13.508], [-6.499, 1.276, 13.458], [-1.345, 2.317, 13.518], [-5.755, -2.456, 13.19], [-2.069, 6.076, 13.201], [-4.513, 0.377, 13.201], [-8.497, 2.115, 13.195], [-10.971, -3.596, 13.198], [-3.285, 3.228, 13.2], [-9.739, -0.738, 13.201], [-9.089, 0.716, 11.577], [-3.925, 1.789, 11.577], [-7.849, 3.578, 11.577], [-10.328, -2.147, 11.577], [-2.685, 4.651, 11.577], [-5.164, -1.073, 11.577], [0.0, 0.0, 11.577], [-5.887, 2.683, 11.847], [-0.723, 3.757, 11.847], [-4.648, 5.546, 11.847], [-7.126, -0.179, 11.847], [-11.051, 1.61, 11.847], [-1.962, 0.894, 11.847], [-8.366, -3.041, 11.847], [-7.746, -1.61, 10.28], [-2.582, -0.537, 10.28], [-6.507, 1.252, 10.28], [-10.431, 3.041, 10.28], [-1.343, 2.326, 10.28], [-5.267, 4.114, 10.28], [-11.671, 0.179, 10.28], [-4.544, 0.358, 10.015], [-10.948, -3.578, 10.015], [-3.305, 3.22, 10.015], [-5.784, -2.504, 10.015], [-9.708, -0.716, 10.015], [-2.066, 6.082, 10.015], [-8.469, 2.147, 10.015], [-7.849, 3.578, 8.414], [-2.685, 4.651, 8.414], [-5.164, -1.073, 8.414], [-9.089, 0.716, 8.414], [0.0, 0.0, 8.414], [-3.925, 1.789, 8.414], [-10.328, -2.147, 8.414], [-4.648, 5.546, 8.674], [-11.051, 1.61, 8.674], [-1.962, 0.894, 8.674], [-5.887, 2.683, 8.674], [-8.366, -3.041, 8.674], [-0.723, 3.757, 8.674], [-7.126, -0.179, 8.674], [-6.507, 1.252, 7.176], [-1.343, 2.326, 7.176], [-5.267, 4.114, 7.176], [-7.746, -1.61, 7.176], [-11.671, 0.179, 7.176], [-2.582, -0.537, 7.176], [-10.431, 3.041, 7.176], [-3.305, 3.22, 7.0], [-9.708, -0.716, 7.0], [-2.066, 6.082, 7.0], [-4.544, 0.358, 7.0], [-8.469, 2.147, 7.0], [-10.948, -3.578, 7.0], [-5.784, -2.504, 7.0]]}, "structure_after_dft": {"cell_A": [[-1.446, 7.513, 0.0], [-11.567, -5.009, 0.0], [0.0, 0.0, 31.26]], "symbols": ["W", "N", "Si", "N", "N", "Si", "N", "W", "N", "Si", "N", "N", "Si", "N", "W", "N", "Si", "N", "N", "Si", "N", "W", "N", "Si", "N", "N", "Si", "N", "W", "N", "Si", "N", "N", "Si", "N", "W", "N", "Si", "N", "N", "Si", "N", "W", "N", "Si", "N", "N", "Si", "N", "W", "N", "Si", "N", "N", "Si", "N", "W", "N", "Si", "N", "N", "Si", "N", "W", "N", "Si", "N", "N", "Si", "N", "W", "N", "Si", "N", "N", "Si", "N", "W", "N", "Si", "N", "N", "Si", "N", "W", "N", "Si", "N", "N", "Si", "N", "Ta", "Ta", "Ta", "Ta", "Ta", "Ta", "Ta", "N", "N", "N", "N", "N", "N", "N", "Ta", "Ta", "Ta", "Ta", "Ta", "Ta", "Ta", "N", "N", "N", "N", "N", "N", "N", "Ta", "Ta", "Ta", "Ta", "Ta", "Ta", "Ta", "N", "N", "N", "N", "N", "N", "N", "Ta", "Ta", "Ta", "Ta", "Ta", "Ta", "Ta", "N", "N", "N", "N", "N", "N", "N", "Ta", "Ta", "Ta", "Ta", "Ta", "Ta", "Ta", "N", "N", "N", "N", "N", "N", "N", "Ta", "Ta", "Ta", "Ta", "Ta", "Ta", "Ta", "N", "N", "N", "N", "N", "N", "N"], "positions_A": [[-18.784, -1.028, 20.795], [-18.785, 0.648, 22.036], [-18.789, 0.648, 23.768], [-17.341, -0.19, 24.252], [-18.794, 0.647, 19.565], [-18.8, 0.613, 17.854], [-17.371, -0.214, 17.382], [-20.24, 1.48, 20.788], [-20.234, 3.148, 22.032], [-20.236, 3.153, 23.766], [-18.787, 2.32, 24.254], [-20.238, 3.132, 19.517], [-20.24, 3.142, 17.783], [-18.796, 2.251, 17.267], [-15.899, -1.03, 20.758], [-15.894, 0.642, 22.012], [-15.898, 0.644, 23.746], [-14.451, -0.192, 24.23], [-15.89, 0.632, 19.512], [-15.917, 0.637, 17.772], [-14.465, -0.184, 17.199], [-17.338, 1.48, 20.77], [-17.336, 3.151, 22.011], [-17.342, 3.15, 23.747], [-15.898, 2.313, 24.239], [-17.362, 3.146, 19.495], [-17.346, 3.111, 17.745], [-15.883, 2.302, 17.36], [-18.79, 3.976, 20.77], [-18.781, 5.646, 22.024], [-18.788, 5.654, 23.758], [-17.339, 4.819, 24.24], [-18.79, 5.63, 19.518], [-18.81, 5.631, 17.777], [-17.364, 4.779, 17.219], [-14.455, 1.483, 20.757], [-14.46, 3.155, 22.006], [-14.456, 3.15, 23.739], [-13.012, 2.314, 24.233], [-14.433, 3.148, 19.509], [-14.462, 3.167, 17.778], [-12.997, 2.361, 17.194], [-15.901, 3.987, 20.739], [-15.896, 5.653, 21.995], [-15.898, 5.653, 23.733], [-14.457, 4.818, 24.236], [-15.921, 5.664, 19.466], [-15.909, 5.644, 17.707], [-14.443, 4.827, 17.334], [-11.57, 1.493, 20.753], [-11.569, 3.155, 22.016], [-11.566, 3.153, 23.752], [-10.122, 2.321, 24.257], [-11.579, 3.185, 19.496], [-11.555, 3.2, 17.753], [-10.112, 2.351, 17.392], [-13.012, 3.994, 20.768], [-13.023, 5.666, 22.013], [-13.013, 5.658, 23.747], [-11.569, 4.823, 24.246], [-12.991, 5.657, 19.519], [-13.031, 5.691, 17.795], [-11.566, 4.89, 17.207], [-14.461, 6.497, 20.737], [-14.456, 8.161, 21.999], [-14.456, 8.159, 23.736], [-13.014, 7.327, 24.244], [-14.475, 8.184, 19.473], [-14.46, 8.184, 17.721], [-13.01, 7.35, 17.353], [-8.668, 1.481, 20.791], [-8.674, 3.154, 22.04], [-8.672, 3.154, 23.772], [-7.222, 2.319, 24.258], [-8.663, 3.154, 19.576], [-8.688, 3.158, 17.869], [-7.27, 2.31, 17.341], [-10.122, 3.995, 20.779], [-10.124, 5.659, 22.032], [-10.119, 5.658, 23.765], [-8.672, 4.826, 24.263], [-10.13, 5.675, 19.517], [-10.111, 5.692, 17.783], [-8.672, 4.817, 17.389], [-11.567, 6.499, 20.782], [-11.575, 8.17, 22.027], [-11.567, 8.164, 23.761], [-10.12, 7.33, 24.256], [-11.55, 8.164, 19.542], [-11.592, 8.195, 17.822], [-10.15, 7.374, 17.249], [-10.132, -2.348, 14.759], [-5.142, -0.934, 14.746], [-9.123, 0.596, 14.656], [0.183, -0.139, 14.797], [-4.133, 1.96, 14.812], [-7.824, 3.628, 14.573], [-2.874, 4.754, 14.821], [-7.132, -0.143, 14.731], [-1.973, 0.871, 14.779], [-6.006, 2.845, 14.96], [-8.242, -3.193, 14.927], [-0.698, 3.74, 14.762], [-4.782, 5.659, 15.023], [-10.928, 1.481, 14.988], [-10.534, 3.023, 13.49], [-5.152, 4.134, 13.487], [-7.822, -1.664, 13.519], [-11.715, 0.205, 13.524], [-2.547, -0.606, 13.534], [-6.401, 1.341, 13.511], [-1.343, 2.299, 13.628], [-5.745, -2.448, 13.238], [-2.062, 6.073, 13.229], [-4.463, 0.343, 13.229], [-8.489, 2.106, 13.268], [-11.058, -3.567, 13.209], [-3.191, 3.186, 13.235], [-9.792, -0.733, 13.21], [-9.089, 0.716, 11.59], [-3.925, 1.789, 11.59], [-7.849, 3.578, 11.59], [-10.328, -2.147, 11.59], [-2.685, 4.651, 11.59], [-5.164, -1.073, 11.59], [0.0, 0.0, 11.59], [-5.887, 2.683, 11.844], [-0.723, 3.757, 11.844], [-4.648, 5.546, 11.844], [-7.126, -0.179, 11.844], [-11.051, 1.61, 11.844], [-1.962, 0.894, 11.844], [-8.366, -3.041, 11.844], [-7.746, -1.61, 10.292], [-2.582, -0.537, 10.292], [-6.507, 1.252, 10.292], [-10.431, 3.041, 10.292], [-1.343, 2.326, 10.292], [-5.267, 4.114, 10.292], [-11.671, 0.179, 10.292], [-4.544, 0.358, 10.033], [-10.948, -3.578, 10.033], [-3.305, 3.22, 10.033], [-5.784, -2.504, 10.033], [-9.708, -0.716, 10.033], [-2.066, 6.082, 10.033], [-8.469, 2.147, 10.033], [-7.849, 3.578, 8.376], [-2.685, 4.651, 8.376], [-5.164, -1.073, 8.376], [-9.089, 0.716, 8.376], [0.0, 0.0, 8.376], [-3.925, 1.789, 8.376], [-10.328, -2.147, 8.376], [-4.648, 5.546, 8.693], [-11.051, 1.61, 8.693], [-1.962, 0.894, 8.693], [-5.887, 2.683, 8.693], [-8.366, -3.041, 8.693], [-0.723, 3.757, 8.693], [-7.126, -0.179, 8.693], [-6.507, 1.252, 7.219], [-1.343, 2.326, 7.219], [-5.267, 4.114, 7.219], [-7.746, -1.61, 7.219], [-11.671, 0.179, 7.219], [-2.582, -0.537, 7.219], [-10.431, 3.041, 7.219], [-3.305, 3.22, 6.965], [-9.708, -0.716, 6.965], [-2.066, 6.082, 6.965], [-4.544, 0.358, 6.965], [-8.469, 2.147, 6.965], [-10.948, -3.578, 6.965], [-5.784, -2.504, 6.965]]}}, {"contact_thickness": "7 planes", "contact_strains": [0.0089, -0.0203], "area_A2": 94.15, "weight": 0.5, "values": {"electron_barrier_eV": 0.919, "hole_barrier_eV": 1.775, "work_function_of_slab_underside_eV": 4.194, "vacuum_level_change_on_adding_sheet_eV": -0.408, "rigid_work_of_separation_J_per_m2": 1.807, "spacing_between_outer_planes_A": 2.525}, "largest_force_eV_per_A": 0.034, "structure_from_learned_potential": {"cell_A": [[-1.446, 7.513, 0.0], [-11.567, -5.009, 0.0], [0.0, 0.0, 32.829]], "symbols": ["W", "N", "Si", "N", "N", "Si", "N", "W", "N", "Si", "N", "N", "Si", "N", "W", "N", "Si", "N", "N", "Si", "N", "W", "N", "Si", "N", "N", "Si", "N", "W", "N", "Si", "N", "N", "Si", "N", "W", "N", "Si", "N", "N", "Si", "N", "W", "N", "Si", "N", "N", "Si", "N", "W", "N", "Si", "N", "N", "Si", "N", "W", "N", "Si", "N", "N", "Si", "N", "W", "N", "Si", "N", "N", "Si", "N", "W", "N", "Si", "N", "N", "Si", "N", "W", "N", "Si", "N", "N", "Si", "N", "W", "N", "Si", "N", "N", "Si", "N", "Ta", "Ta", "Ta", "Ta", "Ta", "Ta", "Ta", "N", "N", "N", "N", "N", "N", "N", "Ta", "Ta", "Ta", "Ta", "Ta", "Ta", "Ta", "N", "N", "N", "N", "N", "N", "N", "Ta", "Ta", "Ta", "Ta", "Ta", "Ta", "Ta", "N", "N", "N", "N", "N", "N", "N", "Ta", "Ta", "Ta", "Ta", "Ta", "Ta", "Ta", "N", "N", "N", "N", "N", "N", "N", "Ta", "Ta", "Ta", "Ta", "Ta", "Ta", "Ta", "N", "N", "N", "N", "N", "N", "N", "Ta", "Ta", "Ta", "Ta", "Ta", "Ta", "Ta", "N", "N", "N", "N", "N", "N", "N", "Ta", "Ta", "Ta", "Ta", "Ta", "Ta", "Ta", "N", "N", "N", "N", "N", "N", "N"], "positions_A": [[-15.313, -2.065, 22.328], [-15.321, -0.392, 23.592], [-15.317, -0.4, 25.319], [-13.869, -1.237, 25.821], [-15.295, -0.395, 21.075], [-15.346, -0.363, 19.395], [-13.917, -1.182, 18.729], [-16.767, 0.446, 22.306], [-16.76, 2.106, 23.578], [-16.76, 2.102, 25.31], [-15.316, 1.269, 25.827], [-16.783, 2.136, 21.004], [-16.755, 2.141, 19.294], [-15.303, 1.295, 18.867], [-12.426, -2.074, 22.322], [-12.421, -0.409, 23.588], [-12.421, -0.405, 25.319], [-10.973, -1.237, 25.826], [-12.416, -0.426, 21.01], [-12.419, -0.409, 19.297], [-10.936, -1.306, 18.766], [-13.861, 0.432, 22.332], [-13.871, 2.105, 23.596], [-13.869, 2.102, 25.324], [-12.421, 1.265, 25.825], [-13.856, 2.105, 21.08], [-13.875, 2.107, 19.398], [-12.454, 1.268, 18.804], [-15.319, 2.946, 22.312], [-15.316, 4.606, 23.585], [-15.314, 4.605, 25.316], [-13.869, 3.773, 25.829], [-15.329, 4.626, 21.007], [-15.313, 4.634, 19.296], [-13.849, 3.767, 18.845], [-10.976, 0.421, 22.318], [-10.974, 2.091, 23.589], [-10.974, 2.097, 25.318], [-9.525, 1.265, 25.819], [-10.962, 2.068, 21.025], [-10.979, 2.073, 19.311], [-9.508, 1.202, 18.719], [-12.413, 2.928, 22.336], [-12.42, 4.604, 23.598], [-12.421, 4.604, 25.325], [-10.973, 3.767, 25.825], [-12.421, 4.607, 21.085], [-12.415, 4.565, 19.411], [-10.994, 3.744, 18.856], [-8.083, 0.433, 22.31], [-8.079, 2.1, 23.577], [-8.081, 2.099, 25.308], [-6.638, 1.265, 25.82], [-8.112, 2.113, 21.02], [-8.072, 2.076, 19.317], [-6.627, 1.27, 18.888], [-9.531, 2.927, 22.318], [-9.529, 4.6, 23.588], [-9.529, 4.602, 25.316], [-8.08, 3.769, 25.814], [-9.515, 4.577, 21.041], [-9.54, 4.586, 19.333], [-8.079, 3.751, 18.705], [-10.969, 5.436, 22.329], [-10.97, 7.108, 23.587], [-10.973, 7.108, 25.316], [-9.528, 6.272, 25.822], [-10.992, 7.111, 21.048], [-10.951, 7.06, 19.358], [-9.516, 6.247, 18.89], [-5.193, 0.44, 22.321], [-5.201, 2.112, 23.586], [-5.195, 2.103, 25.314], [-3.748, 1.267, 25.816], [-5.17, 2.104, 21.057], [-5.219, 2.14, 19.365], [-3.774, 1.334, 18.694], [-6.643, 2.945, 22.302], [-6.636, 4.609, 23.575], [-6.637, 4.604, 25.307], [-5.194, 3.772, 25.822], [-6.67, 4.635, 21.01], [-6.636, 4.622, 19.303], [-5.19, 3.803, 18.887], [-8.086, 5.44, 22.319], [-8.088, 7.114, 23.584], [-8.085, 7.109, 25.312], [-6.637, 6.275, 25.812], [-8.062, 7.1, 21.05], [-8.098, 7.123, 19.349], [-6.646, 6.31, 18.695], [-10.42, -1.929, 16.387], [-5.258, -1.09, 16.364], [-9.236, 0.86, 16.37], [-0.076, 0.041, 16.177], [-3.976, 1.71, 16.338], [-7.983, 3.643, 16.377], [-2.751, 4.523, 16.343], [-7.248, -0.114, 16.406], [-2.038, 0.878, 16.333], [-5.995, 2.686, 16.395], [-8.488, -2.92, 16.407], [-0.811, 3.801, 16.376], [-4.745, 5.506, 16.375], [-11.167, 1.714, 16.338], [-10.591, 3.208, 14.955], [-5.483, 4.14, 14.991], [-7.923, -1.487, 14.968], [-11.862, 0.268, 14.923], [-2.792, -0.532, 14.972], [-6.705, 1.323, 14.993], [-1.526, 2.387, 14.93], [-6.002, -2.412, 14.88], [-2.306, 6.104, 14.92], [-4.771, 0.428, 14.877], [-8.674, 2.265, 14.875], [-11.112, -3.392, 14.932], [-3.537, 3.284, 14.884], [-9.904, -0.583, 14.89], [-9.089, 0.716, 13.406], [-3.925, 1.789, 13.406], [-7.849, 3.578, 13.406], [-10.328, -2.147, 13.406], [-2.685, 4.651, 13.406], [-5.164, -1.073, 13.406], [0.0, 0.0, 13.406], [-5.887, 2.683, 13.221], [-0.723, 3.757, 13.221], [-4.648, 5.546, 13.221], [-7.126, -0.179, 13.221], [-11.051, 1.61, 13.221], [-1.962, 0.894, 13.221], [-8.366, -3.041, 13.221], [-7.746, -1.61, 11.562], [-2.582, -0.537, 11.562], [-6.507, 1.252, 11.562], [-10.431, 3.041, 11.562], [-1.343, 2.326, 11.562], [-5.267, 4.114, 11.562], [-11.671, 0.179, 11.562], [-4.544, 0.358, 11.879], [-10.948, -3.578, 11.879], [-3.305, 3.22, 11.879], [-5.784, -2.504, 11.879], [-9.708, -0.716, 11.879], [-2.066, 6.082, 11.879], [-8.469, 2.147, 11.879], [-7.849, 3.578, 10.282], [-2.685, 4.651, 10.282], [-5.164, -1.073, 10.282], [-9.089, 0.716, 10.282], [0.0, 0.0, 10.282], [-3.925, 1.789, 10.282], [-10.328, -2.147, 10.282], [-4.648, 5.546, 9.998], [-11.051, 1.61, 9.998], [-1.962, 0.894, 9.998], [-5.887, 2.683, 9.998], [-8.366, -3.041, 9.998], [-0.723, 3.757, 9.998], [-7.126, -0.179, 9.998], [-6.507, 1.252, 8.426], [-1.343, 2.326, 8.426], [-5.267, 4.114, 8.426], [-7.746, -1.61, 8.426], [-11.671, 0.179, 8.426], [-2.582, -0.537, 8.426], [-10.431, 3.041, 8.426], [-3.305, 3.22, 8.683], [-9.708, -0.716, 8.683], [-2.066, 6.082, 8.683], [-4.544, 0.358, 8.683], [-8.469, 2.147, 8.683], [-10.948, -3.578, 8.683], [-5.784, -2.504, 8.683], [-5.164, -1.073, 7.174], [0.0, 0.0, 7.174], [-3.925, 1.789, 7.174], [-7.849, 3.578, 7.174], [-10.328, -2.147, 7.174], [-2.685, 4.651, 7.174], [-9.089, 0.716, 7.174], [-1.962, 0.894, 7.0], [-8.366, -3.041, 7.0], [-0.723, 3.757, 7.0], [-4.648, 5.546, 7.0], [-7.126, -0.179, 7.0], [-11.051, 1.61, 7.0], [-5.887, 2.683, 7.0]]}, "structure_after_dft": {"cell_A": [[-1.446, 7.513, 0.0], [-11.567, -5.009, 0.0], [0.0, 0.0, 32.829]], "symbols": ["W", "N", "Si", "N", "N", "Si", "N", "W", "N", "Si", "N", "N", "Si", "N", "W", "N", "Si", "N", "N", "Si", "N", "W", "N", "Si", "N", "N", "Si", "N", "W", "N", "Si", "N", "N", "Si", "N", "W", "N", "Si", "N", "N", "Si", "N", "W", "N", "Si", "N", "N", "Si", "N", "W", "N", "Si", "N", "N", "Si", "N", "W", "N", "Si", "N", "N", "Si", "N", "W", "N", "Si", "N", "N", "Si", "N", "W", "N", "Si", "N", "N", "Si", "N", "W", "N", "Si", "N", "N", "Si", "N", "W", "N", "Si", "N", "N", "Si", "N", "Ta", "Ta", "Ta", "Ta", "Ta", "Ta", "Ta", "N", "N", "N", "N", "N", "N", "N", "Ta", "Ta", "Ta", "Ta", "Ta", "Ta", "Ta", "N", "N", "N", "N", "N", "N", "N", "Ta", "Ta", "Ta", "Ta", "Ta", "Ta", "Ta", "N", "N", "N", "N", "N", "N", "N", "Ta", "Ta", "Ta", "Ta", "Ta", "Ta", "Ta", "N", "N", "N", "N", "N", "N", "N", "Ta", "Ta", "Ta", "Ta", "Ta", "Ta", "Ta", "N", "N", "N", "N", "N", "N", "N", "Ta", "Ta", "Ta", "Ta", "Ta", "Ta", "Ta", "N", "N", "N", "N", "N", "N", "N", "Ta", "Ta", "Ta", "Ta", "Ta", "Ta", "Ta", "N", "N", "N", "N", "N", "N", "N"], "positions_A": [[-15.087, -2.406, 22.353], [-15.088, -0.734, 23.599], [-15.089, -0.737, 25.335], [-13.642, -1.575, 25.821], [-15.084, -0.735, 21.12], [-15.112, -0.732, 19.414], [-13.672, -1.566, 18.872], [-16.538, 0.105, 22.341], [-16.533, 1.769, 23.594], [-16.534, 1.768, 25.332], [-15.087, 0.933, 25.824], [-16.548, 1.787, 21.061], [-16.546, 1.808, 19.33], [-15.095, 0.929, 18.893], [-12.192, -2.418, 22.334], [-12.194, -0.751, 23.593], [-12.194, -0.742, 25.33], [-10.749, -1.576, 25.819], [-12.182, -0.757, 21.078], [-12.2, -0.748, 19.35], [-10.739, -1.614, 18.779], [-13.634, 0.09, 22.352], [-13.639, 1.765, 23.596], [-13.64, 1.764, 25.332], [-12.196, 0.927, 25.822], [-13.641, 1.762, 21.118], [-13.652, 1.732, 19.417], [-12.213, 0.923, 18.897], [-15.09, 2.599, 22.343], [-15.084, 4.266, 23.592], [-15.086, 4.269, 25.329], [-13.64, 3.435, 25.819], [-15.09, 4.257, 21.071], [-15.094, 4.272, 19.347], [-13.645, 3.374, 18.832], [-10.748, 0.09, 22.349], [-10.749, 1.759, 23.597], [-10.748, 1.764, 25.329], [-9.306, 0.928, 25.835], [-10.726, 1.742, 21.093], [-10.728, 1.741, 19.372], [-9.352, 0.869, 18.729], [-12.186, 2.598, 22.342], [-12.194, 4.267, 23.587], [-12.193, 4.269, 25.325], [-10.75, 3.435, 25.82], [-12.201, 4.267, 21.067], [-12.179, 4.218, 19.331], [-10.718, 3.403, 18.92], [-7.859, 0.13, 22.344], [-7.856, 1.769, 23.63], [-7.857, 1.768, 25.358], [-6.408, 0.933, 25.843], [-7.865, 1.778, 21.148], [-7.835, 1.78, 18.281], [-6.418, 0.964, 18.875], [-9.279, 2.587, 22.354], [-9.304, 4.274, 23.598], [-9.302, 4.273, 25.329], [-7.857, 3.443, 25.836], [-9.278, 4.258, 21.101], [-9.297, 4.27, 19.388], [-7.848, 3.546, 18.714], [-10.746, 5.101, 22.336], [-10.75, 6.772, 23.593], [-10.747, 6.775, 25.326], [-9.303, 5.942, 25.826], [-10.764, 6.785, 21.087], [-10.736, 6.775, 19.378], [-9.31, 5.944, 18.917], [-4.968, 0.105, 22.353], [-4.97, 1.773, 23.601], [-4.968, 1.769, 25.334], [-3.518, 0.933, 25.822], [-4.969, 1.771, 21.115], [-5.039, 1.812, 19.42], [-3.571, 1.004, 18.79], [-6.442, 2.599, 22.346], [-6.414, 4.281, 23.595], [-6.413, 4.274, 25.329], [-4.967, 3.44, 25.827], [-6.434, 4.296, 21.074], [-6.426, 4.311, 19.359], [-4.98, 3.469, 18.913], [-7.862, 5.116, 22.353], [-7.858, 6.788, 23.601], [-7.858, 6.78, 25.333], [-6.41, 5.944, 25.825], [-7.847, 6.79, 21.099], [-7.91, 6.837, 19.392], [-6.441, 6.01, 18.761], [-10.524, -1.948, 16.446], [-5.124, -1.159, 16.321], [-9.168, 0.778, 16.307], [0.015, 0.228, 16.307], [-3.95, 1.595, 16.305], [-7.899, 3.522, 16.322], [-2.734, 4.682, 16.104], [-7.174, -0.145, 16.342], [-2.011, 0.933, 16.292], [-5.968, 2.578, 16.359], [-8.509, -2.986, 16.289], [-0.839, 3.85, 16.356], [-4.688, 5.495, 16.3], [-11.144, 1.745, 16.33], [-10.681, 3.15, 14.812], [-5.557, 4.075, 15.021], [-7.918, -1.525, 15.075], [-11.74, 0.284, 14.897], [-2.76, -0.489, 14.884], [-6.753, 1.301, 14.819], [-1.57, 2.449, 14.843], [-6.023, -2.358, 14.834], [-2.17, 6.243, 14.932], [-4.788, 0.411, 14.859], [-8.722, 2.289, 14.859], [-11.146, -3.331, 14.921], [-3.615, 3.225, 14.947], [-9.874, -0.715, 14.849], [-9.089, 0.716, 13.377], [-3.925, 1.789, 13.377], [-7.849, 3.578, 13.377], [-10.328, -2.147, 13.377], [-2.685, 4.651, 13.377], [-5.164, -1.073, 13.377], [0.0, 0.0, 13.377], [-5.887, 2.683, 13.232], [-0.723, 3.757, 13.232], [-4.648, 5.546, 13.232], [-7.126, -0.179, 13.232], [-11.051, 1.61, 13.232], [-1.962, 0.894, 13.232], [-8.366, -3.041, 13.232], [-7.746, -1.61, 11.614], [-2.582, -0.537, 11.614], [-6.507, 1.252, 11.614], [-10.431, 3.041, 11.614], [-1.343, 2.326, 11.614], [-5.267, 4.114, 11.614], [-11.671, 0.179, 11.614], [-4.544, 0.358, 11.849], [-10.948, -3.578, 11.849], [-3.305, 3.22, 11.849], [-5.784, -2.504, 11.849], [-9.708, -0.716, 11.849], [-2.066, 6.082, 11.849], [-8.469, 2.147, 11.849], [-7.849, 3.578, 10.305], [-2.685, 4.651, 10.305], [-5.164, -1.073, 10.305], [-9.089, 0.716, 10.305], [0.0, 0.0, 10.305], [-3.925, 1.789, 10.305], [-10.328, -2.147, 10.305], [-4.648, 5.546, 10.0], [-11.051, 1.61, 10.0], [-1.962, 0.894, 10.0], [-5.887, 2.683, 10.0], [-8.366, -3.041, 10.0], [-0.723, 3.757, 10.0], [-7.126, -0.179, 10.0], [-6.507, 1.252, 8.357], [-1.343, 2.326, 8.357], [-5.267, 4.114, 8.357], [-7.746, -1.61, 8.357], [-11.671, 0.179, 8.357], [-2.582, -0.537, 8.357], [-10.431, 3.041, 8.357], [-3.305, 3.22, 8.698], [-9.708, -0.716, 8.698], [-2.066, 6.082, 8.698], [-4.544, 0.358, 8.698], [-8.469, 2.147, 8.698], [-10.948, -3.578, 8.698], [-5.784, -2.504, 8.698], [-5.164, -1.073, 7.191], [0.0, 0.0, 7.191], [-3.925, 1.789, 7.191], [-7.849, 3.578, 7.191], [-10.328, -2.147, 7.191], [-2.685, 4.651, 7.191], [-9.089, 0.716, 7.191], [-1.962, 0.894, 6.949], [-8.366, -3.041, 6.949], [-0.723, 3.757, 6.949], [-4.648, 5.546, 6.949], [-7.126, -0.179, 6.949], [-11.051, 1.61, 6.949], [-5.887, 2.683, 6.949]]}}], "notes_on_the_results": {"notes": ["a bond in the sheet has changed by over 10%, so the barriers only say where the free sheet's edges would lie"]}, "run_times": ["starting structure from the learned potential PET-MAD, 2 runs (175 to 189 atoms): 124 to 144 s each on 16 vCPUs (AMD EPYC).", "r²SCAN+rVV10 relaxation in our DFT code, 3 runs (175 to 189 atoms): 1,270 to 4,861 s each on 60 vCPUs (AMD EPYC).", "r²SCAN+rVV10 single point in our DFT code, 2 runs (175 to 189 atoms): 239 to 397 s each on 60 vCPUs (AMD EPYC).", "r²SCAN+rVV10 single points on the whole and its two parts in our DFT code, 2 runs (175 to 189 atoms): 244 to 740 s each on 60 vCPUs (AMD EPYC)."]}